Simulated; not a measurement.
{"formula": "Y3TaO7", "space_group": "C222_1", "property": "point defect", "of": {"defect": "Ta on Y's site", "site": ["Y", "8c", 0.2328, 0.2675, 0.2579]}, "method": {"name": "DD-RSH-CAM supercell at one k-point, with the atoms held where r²SCAN left them after a search in PBEsol, and corrected for its size", "program": "VASP 6.6.1, with our DFT code for the band gap and the permittivities, and pydefect 0.10.1 for the correction", "known_error": "This sort of defect wasn't checked systematically, but donors' levels deeper than 0.1 eV were 0.4 eV from measured ones on average, and anion vacancies' 0.2 eV."}, "notes": ["Where Ta has a partly filled d or f shell, its levels are less sure, since its structures and spins are r²SCAN's, and a hybrid too can misplace such a shell.", "The remaining notes are on the crystal's structure and ground state.", "In a wide-gap oxide of Ti, V, Nb, Ta, Mo or W, the gap in r²SCAN is typically 0 to 15% below the measured edge of absorption, by our tests."], "caution": "Some of these results are doubtful; see the notes after them.", "structure": {"cell": {"a": 7.505, "b": 10.491, "c": 7.432}, "sites": [["Y", "4a", -0.0324, 0, 0], ["Y", "8c", 0.2328, 0.2675, 0.2579], ["Ta", "4a", 0.4982, 0, 0], ["O", "4b", 0, 0.1396, 0.25], ["O", "4b", 0, 0.433, 0.25], ["O", "4b", 0, 0.8712, 0.25], ["O", "8c", 0.1804, 0.3717, 0.5425], ["O", "8c", 0.2046, 0.3772, 0.9755]], "relaxed_in": "r²SCAN", "starting_structure": "a measured one from the Crystallography Open Database"}, "values": {"host_band_gap_eV": 6.51, "stable_charges": [2, 0, -1, -2, -3, -4], "transition_levels": [{"charges": "+2/0", "above_valence_band_eV": 4.78, "below_conduction_band_eV": 1.73}, {"charges": "0/-1", "above_valence_band_eV": 4.96, "below_conduction_band_eV": 1.54}, {"charges": "-1/-2", "above_valence_band_eV": 5.17, "below_conduction_band_eV": 1.34}, {"charges": "-2/-3", "above_valence_band_eV": 5.18, "below_conduction_band_eV": 1.33}, {"charges": "-3/-4", "above_valence_band_eV": 5.23, "below_conduction_band_eV": 1.27}]}, "ground_state": {"method": "r²SCAN", "program": "our DFT code", "energy_above_hull_meV_per_atom": 0, "magnetic_order": "none"}, "notes_on_the_results": {"notes": ["Charges from +2 to −4 were calculated, in a supercell of 66 atoms whose images lie 9.8 Å apart. There, at one mean-value k-point, away from Γ, VASP relaxed 26 defect structures with PBEsol, and then, with r²SCAN, the best at each charge that the defect held. A relaxation stops, often at its first step in the second functional, once it is predicted to gain under 4 meV more in the first or 8 meV in the second, and that gain is counted. One that runs out of steps may have up to 50 meV left. The size correction (after Kumagai and Oba) uses a static permittivity of 22 to 24 by axis. Of two sites it is on the one that is lowest at a charge of +2, by 0.35 eV in PBEsol. Its other charges were started only there, and on another site its levels may differ.", "VASP then ran DD-RSH-CAM on seven of the defect's structures and on the perfect cell, with the atoms held. Those are the states that were stable in r²SCAN or might become so, and the hybrid hasn't tested any other charge. The valence-band top is the perfect cell's highest level, moved by r²SCAN's step from its k-point to the true top, and the gap of 6.5 eV is DD-RSH-CAM's by our DFT code. These values leave out spin–orbit coupling, which narrows the ground state's gap by 0.07 eV. DD-RSH-CAM's share of exact exchange falls from 100% at short range to 24% at long range, which is the inverse of the crystal's electronic permittivity, and is half way between at 0.3 Å. Where a band edge is made of d levels whose shell isn't full, DD-RSH-CAM's gap can be far too wide: by 1 to 3 eV in the monoxides from MnO to NiO (Liu et al., 2020, J. Phys.: Condens. Matter 32, 015502). In our tests it is 0.7 eV too wide in TiO₂, whose shell is empty, and in LiCoO₂, whose cobalt has no moment, it is 6.5 eV where HSE06 gives 4.2.", "As the Fermi level rises through the gap, the defect's charge goes from +2 to 0, then −1, then −2, then −3, then −4. (+2/0) lies 4.78 eV above the valence-band top and 1.73 eV below the conduction-band bottom. It takes more than one electron at once (negative U), and there the charge +1 lies 0.18 eV higher. (0/−1) lies 4.96 eV above the valence-band top and 1.54 eV below the conduction-band bottom. (−1/−2) lies 5.17 eV above the valence-band top and 1.34 eV below the conduction-band bottom. (−2/−3) lies 5.18 eV above the valence-band top and 1.33 eV below the conduction-band bottom. (−3/−4) lies 5.23 eV above the valence-band top and 1.27 eV below the conduction-band bottom.", "Counting from the valence-band top, the study from r²SCAN's energies, in HSE06's gap of 5.1 eV, has (+2/0) at 3.87 eV; (0/−3) at 4.35 eV; (−3/−4) at 4.43 eV. That puts (+2/0) 1.28 eV, (0/−3) 0.80 eV and (−3/−4) 0.72 eV below HSE06's conduction-band bottom.", "At a charge of +2, it has 7 O at 1.93 to 2.33 Å, where Y had 7 O at 2.20 to 2.46 Å. At a charge of 0, it has 7 O at 1.98 to 2.14 Å, where Y had 7 O at 2.20 to 2.46 Å. At a charge of −1, with one unpaired electron and 44% of the atoms' spin on one Ta, it has 4 O at 1.92 to 2.02 Å, where Y had 7 O at 2.20 to 2.46 Å (of which 3 O are now 2.80 to 3.46 Å away), and lies 0.8 Å off the site. At a charge of −2, it has 4 O at 1.91 to 2.05 Å, where Y had 7 O at 2.20 to 2.46 Å (of which 3 O are now 2.92 to 3.51 Å away), and lies 0.8 Å off the site. At a charge of −3, with one unpaired electron and 56% of the atoms' spin on one Ta, it has 4 O at 1.98 to 2.08 Å, where Y had 7 O at 2.20 to 2.46 Å (of which 3 O are now 3.08 to 3.59 Å away), and lies 1.0 Å off the site.", "Places off the site weren't searched at a charge of +2, and so small an ion may lie lower at one. Only the nearest neighbours are listed, so longer bonds may be left out.", "The charges −1, −2 and −3 are stable by 0.10 eV at most, which is within this method's error, so they may not all be stable. In the study in r²SCAN, the last electron at a charge of −1, −2, −3 and −4 is bound hardly more deeply, if at all, than one that traps itself in the perfect crystal, which gains 0.84 eV with its self-interaction avoided. So it may belong or pass to the host, and those charges may not be stable.", "Another form of this crystal is 1 meV per atom lower, so this one may be unstable to a distortion that this supercell can't hold."]}, "run_times": {"this_property": ["Our DFT code, r²SCAN DFPT permittivity and Born charges with their ground state (22 atoms, 36 k-points, further k-points of its own for the field's response): 12 s on 16 vCPUs (AMD EPYC).", "Our DFT code, RPA@r²SCAN dielectric matrix at one q-point with its ground state (22 atoms, 2 k-points, 1,220 empty bands, 150 eV screening cutoff): 26 s on 16 vCPUs (AMD EPYC).", "Our DFT code, DD-RSH-CAM single point (22 atoms, 3×3×3 k-mesh): 50 s on 16 vCPUs (AMD EPYC).", "Our DFT code, DD-RSH-CAM's screened stand-in single point with band energies (22 atoms, 3×3×3 k-mesh, bands at 4 k-points): 1.7 min on 16 vCPUs (AMD EPYC).", "Our DFT code, r²SCAN single point (22 atoms, 36 k-points): 15 s on 4 vCPUs (AMD EPYC).", "Our DFT code, HSE06 single point with band energies (22 atoms, 3×3×3 k-mesh, bands at 4 k-points): 82 s on 16 vCPUs (AMD EPYC).", "Our DFT code, r²SCAN single point with band energies (22 atoms, 64 k-points, bands at 4 k-points): 20 s on 4 vCPUs (AMD EPYC).", "Our DFT code, r²SCAN DFPT Γ-point phonons, permittivity and Born charges with their ground state (22 atoms, 36 k-points, further k-points of its own for the field's response): 81 s on 16 vCPUs (AMD EPYC).", "pydefect, finite-size charge corrections, 33 runs: 2 to 3 s each on 4 vCPUs, summing to 82 s.", "Its runs, timed or not, include those on the perfect crystal, and the semilocal search for the defect's structures."]}}